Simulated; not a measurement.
{"formula": "Li5AuO4", "space_group": "C2/m", "property": "Mössbauer parameters", "of": {"nucleus": "197Au"}, "method": {"name": "r²SCAN", "program": "dft", "known_error": "Those of linear gold(I) were 11 to 38% too small, and those of square-planar gold(III) up to 1.9 mm/s off, most of all where the measured one is near zero."}, "notes": ["Spin–orbit coupling is left out, which can move the gradients at and beside Au. In our tests it moved some heavy elements' by next to nothing, and Bi's in Bi₂Se₃ by over half.", "The remaining notes are on the crystal's structure and ground state.", "In our tests on compounds of Rh, Ir, Pd, Pt or Au with oxygen or a halogen, the gap in r²SCAN was typically 30 to 50% narrower than HSE06's, which may itself be too wide."], "structure": {"cell": {"a": 4.69, "b": 9.443, "c": 4.686, "beta": 102.51}, "sites": [["Li", "2a", 0, 0, 0], ["Li", "4g", 0, 0.2806, 0], ["Li", "4h", 0, 0.2092, 0.5], ["Au", "2d", 0, 0.5, 0.5], ["O", "8j", 0.2442, 0.3526, 0.7498]], "relaxed_in": "r²SCAN", "starting_structure": "a calculated one from the Materials Project"}, "values": {"sites": {"Au": {"isomer_shift_mm_per_s": null, "quadrupole_splitting_mm_per_s": 2.42, "Vzz_1e21_V_per_m2": 22.8, "asymmetry": 0.09, "Vzz_axis": "at 90° to its shortest bond (to O)"}}}, "ground_state": {"method": "r²SCAN", "program": "dft", "energy_above_hull_meV_per_atom": 0, "magnetic_order": "none"}, "notes_on_the_results": {"notes": ["The parameters are for atoms at rest. Velocities are for the γ ray of 77.3 keV. The splitting has the sign of eQVzz, for the ground level's tabulated quadrupole moment Q of +547 mb (Stone, IAEA, INDC(NDS)-0833, 2021).", "At Au the isomer shift comes out as +1.91 mm/s.", "By Löwdin's projections in the DFT code, Au's d orbitals hold 9.02 electrons, and dxy + dx²−y² − (dxz + dyz)/2 − dz² is −0.65, with z along the axis of Vzz. These counts move charge from anions to cations, so they compare only between sites with like neighbours, and to about 0.03 electron. A positive imbalance makes Vzz more positive, but uneven p orbitals, which aren't counted, often outweigh it.", "The isomer shift is against a source in Pt, from the density at the nucleus by a straight line that is fitted to the measured shifts of 12 sites. It misses those by nearly a fifth of their range, so the shift isn't given as a value."]}, "run_times": {"this_property": ["r²SCAN single point with electric field gradients (10 atoms, 420 k-points): 22 s on 4 vCPUs (Intel Xeon).", "r²SCAN single point (10 atoms, 420 k-points): 26 s on 4 vCPUs (Intel Xeon).", "Together these used 3.2 vCPU-minutes."]}}